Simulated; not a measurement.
{"formula": "Zr6PdSb2", "space_group": "P-62m", "property": "electric field gradients and quadrupole couplings", "method": {"name": "r²SCAN", "program": "our DFT code", "known_error": "In our tests on 74 crystals, 83 quadrupole couplings of various elements lay typically 10% from the measured ones, and within 25% four times in five, though small ones can be far off."}, "notes": ["The gradients are for atoms at rest. Vzz is the tensor's principal value of largest size. A coupling is the size of eQVzz/h, for the isotope's tabulated quadrupole moment Q (Stone, IAEA, INDC(NDS)-0833, 2021). A site's number counts its element's sites in the structure's order.", "Spin–orbit coupling is left out, which can move the gradients at and beside Sb. In our tests it moved some heavy elements' by next to nothing, and Bi's in Bi₂Se₃ by over half.", "The gradient at Pd is what is left of large parts that cancel. In our repeats of gradients over 0.3 × 10²¹ V/m² that passed our other checks, our DFT code's and VASP's sizes differed by over a quarter at 3 of 36 sites of Pd and 12 of 55 of Pt."], "caution": "Some of these results are doubtful; see the notes after them.", "values": {"sites": {"Zr1": {"Vzz_1e21_V_per_m2": 5.51, "asymmetry": 0.86, "isotope": "91Zr", "quadrupole_coupling_size_MHz": 23.4, "highest_NQR_line_MHz": 6.35}, "Zr2": {"Vzz_1e21_V_per_m2": -4.02, "asymmetry": 0.43, "isotope": "91Zr", "quadrupole_coupling_size_MHz": 17.1, "highest_NQR_line_MHz": 4.96}, "Pd": {"Vzz_1e21_V_per_m2": 15.3, "asymmetry": 0.0, "isotope": "105Pd", "quadrupole_coupling_size_MHz": 245, "highest_NQR_line_MHz": 73.4}, "Sb": {"Vzz_1e21_V_per_m2": 1.99, "asymmetry": 0.0, "Vzz_axis": "along c", "isotope": "121Sb", "quadrupole_coupling_size_MHz": 26.1, "highest_NQR_line_MHz": 7.83}}}, "structure": {"cell": {"a": 7.852, "c": 3.705}, "sites": [["Zr", "3f", 0.4064, 0, 0], ["Zr", "3g", 0.7497, 0, 0.5], ["Pd", "1a", 0, 0, 0], ["Sb", "2d", "1/3", "2/3", 0.5]], "relaxed_in": "r²SCAN", "starting_structure": "a calculated one from the Open Quantum Materials Database"}, "ground_state": {"method": "r²SCAN", "program": "our DFT code", "energy_above_hull_meV_per_atom": 0, "magnetic_order": "none"}, "notes_on_the_results": {"notes": ["By Löwdin's projections, Sb's p orbital along the axis of Vzz holds 1.23 electrons, and the two across it 1.26 each on average. These counts move charge from anions to cations, so they compare only between sites with like neighbours, and to about 0.03 electron. In our tests an imbalance of under 0.2 electron followed the gradient poorly.", "At Zr1, Zr2 and Pd, a coarser mesh of k-points may change the gradient by up to a quarter, or by 0.04 × 10²¹ V/m² where it is small.", "Where the asymmetry is near 1, Vzz's sign and axis say little."]}, "run_times": {"this_property": ["Our DFT code, r²SCAN single point with electric field gradients (9 atoms, 2,662 k-points): 20 s on 16 vCPUs (AMD EPYC).", "Our DFT code, r²SCAN single point with electric field gradients (9 atoms, 1,088 k-points): 38 s on 4 vCPUs (AMD EPYC).", "Our DFT code, r²SCAN single point (9 atoms, 637 k-points): 25 s on 4 vCPUs (AMD EPYC).", "Together these used 9.5 vCPU-minutes."]}}